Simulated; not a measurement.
{"formula": "NaNp2F8", "space_group": "P-1", "property": "magnetic ground state among collinear orders", "method": {"name": "r²SCAN", "program": "dft", "known_error": "On compounds of Ce, Yb and the actinides in our tests, it told rightly whether a magnet has a net moment or is an antiferromagnet in 29 of 41, and gave moments to 30 of 43 that have no magnetic order."}, "notes": ["The moments are spins alone, and a site's is that within a sphere whose radius is about 0.4 of its atom's shortest bond.", "The values with spin–orbit coupling rest on a further run, with no atom moved and the spins started along c. All the others leave it out. A small change in an actinide's spin doesn't show that the coupling matters little.", "The polarisation is averaged over about 0.1 eV.", "A partly filled 5f shell has several states in r²SCAN, and a calculation can end in one that is up to 0.1 eV per atom above the lowest, with another gap and another ranking of the magnetic orders. An order of the 5f electrons can distort a crystal far more here than it really does: in our tests it strained a cubic one by 3.5%.", "The moments on neptunium are the spins alone, without the orbital moment, which opposes the spin and is usually as large or larger. The real moments on neptunium, and their order, may be quite different, or they may vanish.", "r²SCAN can give a metal moments that are too large, or that the real one lacks, and can choose the wrong order."], "caution": "Some of these results are doubtful; see the notes after them.", "structure": {"cell": {"a": 4.104, "b": 6.486, "c": 6.675, "alpha": 67.52, "beta": 72.37, "gamma": 76.85}, "sites": [["Na", "1a", 0, 0, 0], ["Np", "2i", 0.4099, 0.3226, 0.3216], ["F", "2i", 0.0066, 0.201, 0.225], ["F", "2i", 0.1929, 0.5108, 0.6018], ["F", "2i", 0.385, 0.6751, 0.0612], ["F", "2i", 0.4433, 0.0673, 0.6655]], "relaxed_in": "r²SCAN", "starting_structure": "a calculated one from the Alexandria database"}, "values": {"magnetic_order": "ferromagnetic", "kind_of_order_is_decided_in_this_method": false, "net_moment_μB_per_formula_unit": 7.0, "magnetisation_T": 0.53, "site_moments_μB": {"Np": 3.05}, "spin_polarisation_at_fermi_level_percent": 100, "whole_band_gap_of_the_insulating_spin_eV": 6.29, "with_spin_orbit": {"sizes_of_spin_moments_μB": {"Np": 2.92}, "net_spin_moment_μB_per_formula_unit": 6.74}, "without_it_on_the_same_k_points": {"sizes_of_spin_moments_μB": {"Np": 3.05}, "net_spin_moment_μB_per_formula_unit": 7.0}, "list_of_orders_from_another_structure_or_filling": [{"order": "spins opposed in half of the Np–Np pairs at 3.96 Å, none at 4.10 Å and none at 4.26 Å", "energy_meV_per_magnetic_atom": -21}, {"order": "spins opposed in all of the Np–Np pairs at 3.96 Å, none at 4.10 Å and none at 4.26 Å", "energy_meV_per_magnetic_atom": -8.3}, {"order": "spins opposed in half of the Np–Np pairs at 3.96 Å, none at 4.10 Å and all at 4.26 Å", "energy_meV_per_magnetic_atom": -7.7}, {"order": "spins opposed in all of the Np–Np pairs at 3.96 Å, none at 4.10 Å and all at 4.26 Å", "energy_meV_per_magnetic_atom": -7.3}, {"order": "parallel spins", "energy_meV_per_magnetic_atom": 0}]}, "ground_state": {"method": "r²SCAN", "program": "dft", "energy_above_hull_meV_per_atom": 23}, "notes_on_the_results": {"notes": ["By their coarse meshes of k-points, the list's energies can be several meV off.", "The crystal's relaxation began in space group C2/m with 11 atoms in the primitive cell, and didn't keep that symmetry.", "The magnetic order is undecided, since the lowest states are too close to rank with confidence. One of them has opposed spins and no net moment, and the values are for another.", "This is the lowest state found from 12 collinear starts. The list's distances and energies, per Np, are from rougher runs with fewer k-points, on the structure to which parallel spins first relaxed. With the two compared states relaxed and with the full k-points, the best other state lies 0.5 meV per Np higher. The list leaves out further states, from +2.5 up.", "Parallel spins gain 45 meV per Np by a distortion that changes the crystal's symmetry, to which an opposed order led, and the comparison allows for that. Much of that gain may come from another filling of the f orbitals, and not from the atoms' moves.", "The list is from before parallel spins gained 45 meV per Np, so its differences hold much of that gain, and aren't couplings of the spins.", "The ground state's Fermi level lies about 0.1 eV above a gap of about 0.4 eV, with 1 electron between them for every 11 atoms, and about 0.1 eV below a gap of about 1.1 eV, with 1 hole between them for every 11 atoms. It is a half-metal, with its gap in the minority spin. r²SCAN puts the filled 5f levels of neptunium too high and the empty ones too low, which can close a gap, and then makes its magnetic order and spin polarisation unreliable. Such salts are usually insulators, so the real crystal may well have a gap."]}}